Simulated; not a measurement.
{"formula": "BaSrInNbO6", "space_group": "F-43m", "property": "phonon spectrum", "method": {"name": "harmonic phonons by finite displacements in r²SCAN", "program": "Our DFT code for the forces and phonopy 4.13 for the interpolation, with our own scripts for the force constants and sums", "known_error": "In our tests of r²SCAN, 11 of 136 crystals with a measured structure had an imaginary mode, and in 7 crystals whose lowest mode was at 20i to 73i cm⁻¹, VASP's lay within 9 cm⁻¹ of it."}, "notes": ["The force constants are from frozen waves at 8 distinct wavevectors, on a superlattice that is at least 23 Å across.", "The LO–TO splitting is from Born charges and ε∞ found by perturbation theory in our DFT code with r²SCAN.", "The zone's boundary is listed only where a wave doubles the cell.", "The dispersion's lines are in the reciprocal axes of the conventional cell, and run from Γ up to the wave that doubles the primitive cell. At ζ = 0 the longitudinal modes have their shift for that direction.", "A negative frequency is an imaginary one.", "The remaining notes are on the crystal's structure and ground state.", "In a wide-gap oxide of Ti, V, Nb, Ta, Mo or W, the gap in r²SCAN is typically 0 to 15% below the measured edge of absorption, by our tests."], "caution": "Some of these results are doubtful; see the notes after them.", "values": {"has_imaginary_modes": true, "most_imaginary_frequency_cm-1": -123, "most_imaginary_at": "Γ", "highest_frequency_cm-1": 826, "optical_frequencies_at_gamma_cm-1": [-123, -123, -123, 58, 58, 58, 121, 121, 121, 209, 209, 209, 217, 217, 217, 305, 305, 305, 385, 385, 385, 553, 553, 594, 594, 594, 826], "frequencies_at_zone_boundary_cm-1": {"X": [-101, 45, 45, 77, 92, 92, 106, 106, 141, 142, 183, 183, 214, 214, 218, 241, 241, 246, 323, 323, 358, 358, 408, 434, 559, 586, 586, 593, 734, 803], "L": [-15, 45, 45, 73, 73, 77, 105, 107, 107, 138, 138, 180, 203, 211, 211, 214, 262, 262, 323, 323, 353, 353, 398, 427, 507, 507, 617, 617, 772, 813]}, "dispersion_cm-1": {"(ζ, 0, 0)": {"ζ = 0": [-123, -123, -123, 0, 0, 0, 58, 58, 93, 121, 121, 137, 209, 209, 209, 217, 217, 275, 305, 305, 379, 385, 385, 411, 553, 553, 594, 594, 747, 826], "ζ = 1/2": [-112, 25, 25, 64, 64, 83, 83, 87, 110, 117, 117, 177, 218, 218, 218, 229, 231, 231, 314, 314, 373, 373, 393, 420, 556, 569, 590, 590, 742, 818], "ζ = 1": [-101, 45, 45, 77, 92, 92, 106, 106, 141, 142, 183, 183, 214, 214, 218, 241, 241, 246, 323, 323, 358, 358, 408, 434, 559, 586, 586, 593, 734, 803]}, "(ζ, ζ, 0)": {"ζ = 0": [-123, -123, -123, 0, 0, 0, 58, 58, 93, 121, 121, 137, 209, 209, 209, 217, 217, 275, 305, 305, 379, 385, 385, 411, 553, 553, 594, 594, 747, 826], "ζ = 1/2": [-45, 44, 54, 62, 88, 90, 94, 102, 122, 123, 141, 180, 193, 214, 219, 232, 246, 273, 314, 315, 357, 360, 401, 427, 506, 565, 589, 617, 759, 811], "ζ = 1": [-101, 45, 45, 77, 92, 92, 106, 106, 141, 142, 183, 183, 214, 214, 218, 241, 241, 246, 323, 323, 358, 358, 408, 434, 559, 586, 586, 593, 734, 803]}, "(ζ, ζ, ζ)": {"ζ = 0": [-123, -123, -123, 0, 0, 0, 58, 58, 93, 121, 121, 137, 209, 209, 209, 217, 217, 275, 305, 305, 379, 385, 385, 411, 553, 553, 594, 594, 747, 826], "ζ = 1/4": [-93, -65, -65, 50, 50, 73, 73, 83, 103, 125, 125, 138, 197, 214, 214, 242, 242, 259, 305, 305, 375, 375, 389, 420, 528, 528, 609, 609, 758, 821], "ζ = 1/2": [-15, 45, 45, 73, 73, 77, 105, 107, 107, 138, 138, 180, 203, 211, 211, 214, 262, 262, 323, 323, 353, 353, 398, 427, 507, 507, 617, 617, 772, 813]}}, "density_of_states": {"bin_width_cm-1": 50, "percent_of_modes": [5, 13, 13, 7, 13, 5, 8, 7, 5, 0, 4, 5, 4, 0, 1, 2, 3], "percent_imaginary": 4.3}, "mean_frequency_cm-1": null, "zero_point_energy_meV_per_atom": null, "vibrational_entropy_J_per_K_mol_atoms": null, "isochoric_heat_capacity_J_per_K_mol_atoms": null}, "structure": {"cell": {"a": 8.243}, "sites": [["Ba", "4a", 0, 0, 0], ["Sr", "4b", 0.5, 0.5, 0.5], ["In", "4c", 0.25, 0.25, 0.25], ["Nb", "4d", 0.75, 0.75, 0.75], ["O", "24g", 0.5096, 0.25, 0.25]], "relaxed_in": "r²SCAN", "starting_structure": "a calculated one from the Materials Project"}, "ground_state": {"method": "r²SCAN", "program": "our DFT code", "energy_above_hull_meV_per_atom": 23, "magnetic_order": "none"}, "notes_on_the_results": {"notes": ["There are imaginary modes at 8 of the 8 wavevectors that were calculated. The lowest calculated mode is 123i cm⁻¹ at Γ. It has 100% of its kinetic energy on O. O moves furthest. So the crystal would distort at 0 K, unless zero-point motion prevents it. Heat can make such a structure stable, which harmonic phonons can't show.", "The optical frequencies at Γ are without the shift of the longitudinal modes, which takes none above the highest.", "The sums over the modes don't count as values, since they need every mode to be real. With every imaginary mode, which is 4.3% of all, taken as a real one of the same size, the sums over the zone give a mean frequency of 286 cm⁻¹, a zero-point energy of 53.2 meV per atom, and at 298 K an entropy of 27.2 and a heat capacity of 20.6 J/(K·mol of atoms). The lowest gap in the spectrum runs from 281 to 301 cm⁻¹."]}, "run_times": {"this_property": ["Our DFT code, r²SCAN single point, 20 runs: from 8 s (10 atoms, 4×4×4 k-mesh) to 22 s (20 atoms, 32 k-points) on 4 vCPUs (AMD EPYC), summing to 5.3 min.", "Our DFT code, r²SCAN single point, 44 runs (40 atoms, 16 k-points): 10 to 17 s each on 16 vCPUs (AMD EPYC), summing to 10 min.", "Our DFT code, r²SCAN DFPT permittivity and Born charges with their ground state (10 atoms, 4×4×4 k-mesh, further k-points of its own for the field's response): 13 s on 4 vCPUs (Intel Xeon 6975P-C).", "phonopy, phonon spectrum and thermal properties from given force constants (10 atoms): 2 s on 4 vCPUs (AMD EPYC).", "phonopy, phonon density of states from given force constants (10 atoms): 2 s on 4 vCPUs (AMD EPYC).", "phonopy, phonon dispersion from given force constants (10 atoms): 2 s on 4 vCPUs (AMD EPYC).", "Together these used 3.1 vCPU-hours."]}}